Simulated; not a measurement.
{"formula": "Cs4YNp3S8", "space_group": "R-3m", "property": "Bader charges", "method": {"name": "r²SCAN+rVV10, with Bader's analysis of the density", "program": "our DFT code", "known_error": "In our tests on over 100 crystals, our DFT code's and VASP's mean charges of an element differed by 0.01 e in the median, and by about 0.3 e at most, in perchlorates, where our DFT code's match a calculation with all the electrons."}, "notes": ["A Bader charge is not an oxidation state: in a salt it's usually smaller, and in an alloy it also counts how the atoms share the space.", "Our own script averages the atoms' charges, and gives any maximum of the density on a bond between two like atoms of a non-metal or metalloid to those atoms.", "The values leave out spin–orbit coupling.", "The remaining notes are on the crystal's structure and ground state.", "A partly filled 5f shell has several states in r²SCAN, and a calculation can end in one that is up to 0.1 eV per atom above the lowest, with another gap and another ranking of the magnetic orders.", "The ground state's moments on neptunium are the spins alone, without the orbital moments that spin–orbit coupling brings. The real moments on neptunium, and their order, may be quite different, or they may vanish.", "r²SCAN puts the filled 5f levels of neptunium too high and the empty ones too low, so the real gap may be much wider than r²SCAN's.", "The ground state's two gaps alone don't show whether spin–orbit coupling has inverted the bands.", "With spin–orbit coupling a gap in r²SCAN+rVV10 is usually too narrow, unless the bands are inverted, so it needn't be nearer the real one than the gap without.", "r²SCAN+rVV10 can choose the wrong magnetic order, or give one to a crystal that really has none."], "caution": "The crystal's structure or ground state is in some doubt; see the notes after the results.", "structure": {"cell": {"a": 8.313, "c": 24.036}, "sites": [["Cs", "3a", 0, 0, 0], ["Cs", "9e", 0.5, 0, 0], ["Y", "3b", 0, 0, 0.5], ["Np", "9d", 0.5, 0, 0.5], ["S", "6c", 0, 0, 0.2284], ["S", "18h", 0.1637, 0.8363, 0.5615]], "relaxed_in": "r²SCAN+rVV10", "starting_structure": "a calculated one from the Alexandria database"}, "values": {"mean_charges_e": {"Cs": 0.78, "Y": 2.03, "Np": 1.88, "S": -1.35}, "mean_basin_volumes_Å3": {"Cs": 36.0, "Y": 15.0, "Np": 21.4, "S": 32.0}}, "ground_state": {"method": "r²SCAN+rVV10", "program": "our DFT code", "energy_above_hull_meV_per_atom": 0, "magnetic_order": "ferromagnetic", "kind_of_order_is_decided_in_this_method": false}, "notes_on_the_results": {"notes": ["The remaining notes are on the crystal's structure and ground state.", "The magnetic order is undecided, since the lowest states are too close to rank with confidence.", "The gap depends on the order: in r²SCAN+rVV10 and on the same k-points, another state, with opposed spins and no net moment, has a gap that is 0.13 eV wider."]}, "run_times": {"this_property": ["Our DFT code, r²SCAN+rVV10 single point with Bader charges (16 atoms, 98 k-points, spin-polarised): 3.5 min on 16 vCPUs (Intel Xeon)."]}}